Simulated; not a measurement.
{"formula": "SrMgVF6", "space_group": "P-31c", "property": "refractive index and optical absorption", "method": {"name": "r²SCAN+U by independent particles, moved to HSE06's gap, without excitons, local fields, phonons or spin–orbit coupling", "program": "dft", "known_error": "We have no test on magnets, and in our tests on 54 other crystals with direct gaps over 1.2 eV, it missed the refractive index measured below the gap by 3% on average."}, "notes": ["In a magnet one shift for all transitions is crude, and those within an ion's own shell, which colour many such crystals, are missing.", "The onsets share the error of HSE06's gap. In our tests on 44 magnetic insulators of 3d metals, HSE06 missed the measured gap, mostly an edge of absorption, by 0.7 eV on average, and was usually too wide.", "The remaining notes are on the crystal's structure and ground state.", "In our tests on five chlorides and bromides, the gap in r²SCAN with a U was up to 1.5 eV too narrow. We have tested no fluoride, whose gap may be several eV too narrow.", "r²SCAN+U can choose the wrong magnetic order, or give one to a crystal that really has none."], "caution": "Some of these results are doubtful; see the notes after them.", "structure": {"cell": {"a": 5.352, "c": 10.333}, "sites": [["Sr", "2b", 0, 0, 0], ["Mg", "2c", "1/3", "2/3", 0.25], ["V", "2d", "2/3", "1/3", 0.25], ["F", "12i", 0.0136, 0.3672, 0.144]], "relaxed_in": "r²SCAN+U (U = 1 eV on V)", "starting_structure": "a calculated one from the Alexandria database"}, "values": {"refractive_index_at_long_wavelengths": 1.44, "electronic_permittivity": 2.07, "refractive_index_at_589_nm": 1.45, "birefringence_at_long_wavelengths": 0.001, "birefringence_at_589_nm": 0.001, "abbe_number": 87, "onset_of_direct_absorption_at_1_per_μm_eV": 6.34, "onset_above_band_gap_eV": 2.77, "onset_of_direct_absorption_at_10_per_μm_eV": 9.47, "direct_absorption_at_589_nm_per_μm": 0, "efficiency_of_an_ideal_solar_cell_0.5_μm_thick_by_direct_absorption_percent": 0.0}, "ground_state": {"method": "r²SCAN+U", "program": "dft", "energy_above_hull_meV_per_atom": 29, "magnetic_order": "ferromagnetic", "kind_of_order_is_decided_in_this_method": false}, "notes_on_the_results": {"notes": ["Every transition is moved up by 1.00 eV, which makes the least direct gap 3.57 eV, as in HSE06. That is also its band gap.", "The transition across r²SCAN+U's least direct gap, at Γ, is forbidden or nearly so: its Kane energy 2|p|²/m is under 0.01 eV. No transition at that point up to 3.0 eV higher has a mean Kane energy of 1 eV.", "Direct absorption that is under 1 per μm, but can still matter in a thick piece, begins at the least direct gap of 3.57 eV.", "Some polarisation reaches 1 per μm at 4.99 eV, but from 5.22 to 6.23 eV none does, and only at 6.40 eV do they all. By axis, it is first reached at 6.40 eV across c and 4.99 eV along c. In between, the strongest absorption falls back to 0.15 per μm, at 5.34 eV.", "Up to 11 eV, the mean ε₂, smoothed, has a peak of 0.18 at 6.6 eV.", "A weaker band lies below the main absorption, and the onset at 1 per μm may be either's.", "The remaining notes are on the crystal's structure and ground state.", "The magnetic order is undecided, since the lowest states are too close to rank with confidence.", "The gap depends on the order: in r²SCAN+U and on the same k-points, another state, with opposed spins and no net moment, has a gap that is 0.12 eV wider."]}, "run_times": {"this_property": ["HSE06 single point with band energies (18 atoms, 32 k-points, bands at 1 k-point, spin-polarised): 57 s on 16 vCPUs (AMD EPYC).", "r²SCAN+U single point with independent-particle optics, 2 runs (18 atoms, 196 k-points, spin-polarised): 24 s (1 k-point for the optics, 49 empty bands) and 6.0 min (75 empty bands) on 16 vCPUs (AMD EPYC).", "Together these used 2.0 vCPU-hours."]}}